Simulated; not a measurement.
{"compound": "Hf(C5Me5)(CH6B)3", "formula": "C13H33B3Hf", "g_per_mol": 400.3, "ligands_with_charges_guessed_from_their_bond_lengths": {"C5Me5": "Cc1c(C)c(C)[c-](C)c1C, bound by 5 C in the start", "CH6B": "[BH3-]C, bound by 1 B and 3 H in the start"}, "crystal": "This packing is hypothetical. The start is the measured structure of Zr(C5Me5)(CH6B)3 (at 150 K, Liu et al., 2008, doi:10.1039/b719863a; COD 7003810), with its Zr replaced by Hf. A real crystal of the compound, if there is one, may pack or join in another way, which would probably make it less volatile. As it's used here, it's in P4_3 and is made of molecules, with 4 C13H33B3Hf in a primitive cell.", "method": "Plane-wave PAW DFT in VASP 6.6.1, at 520 eV, without spin–orbit coupling. rev-vdW-DF2 relaxed the crystal, with its cell and in its starting symmetry unless a mode at Γ proved clearly unstable, and the free molecule. r²SCAN-D4, r²SCAN+rVV10 and, in all but the dearest crystals, PBE0-D4 are single points on those structures. The compound is taken to stay this crystal and to evaporate whole: melting, other crystal forms, the loss of a ligand and decomposition weren't calculated, so a value doesn't show that it can be sublimed. Each molecule is in a cube that keeps it over 9 Å from its images, with a dipole correction. The crystal's k-mesh is 2×2×1 for its energies, in a primitive cell of 7.8×7.8×28.2 Å, and repeats over at least 10.5 Å for its relaxation. PBE0's exact exchange is cut off at 7 Å in both phases. No larger or smaller molecule was tried in the vapour. Its vibrations weren't calculated, so it has no vapour pressure, and the crystal's stability is untested.", "known_errors": ["In a check against measurements, rev-vdW-DF2 met our marks for enthalpies and temperatures, but missed our mark for changes between like compounds. They're mostly halides, carbonyls, cyclopentadienyls and β-diketonates, with no amide or alkoxide. Some vibrations, single points and gases' shapes were redone after its first scores.", "On 69 measured crystals the enthalpy's mean error was 13% in rev-vdW-DF2, 13% in r²SCAN-D4, 19% in r²SCAN+rVV10 and 11% in PBE0-D4, with biases of +8%, +3%, +17% and +3%. Part of that is the measurements', as two of one compound differ by 13% on average, in the 39 that have several. In rev-vdW-DF2 the change between 92 like pairs was off by 14 kJ/mol (81% of its mean size), with the right sign in 40 of the 53 changes of 10 kJ/mol or more.", "On 29, the kelvins at which a measured pressure is reached were off by 8%, 12%, 8% and 12%, in that order of methods, and the pressures by a mean 1.0, 1.6, 1.0 and 1.7 powers of ten. For the 16 metal-organics, hypothetical packings included, log10 of the calculated pressure over the measured one averaged +1.2, +1.9, +0.1 and +2.4, and 9 M(acac)3's entropies of sublimation were 12 to 20% too high, which r²SCAN+rVV10's high enthalpies offset.", "Hypothetical packings were off by 24% in 25 enthalpies and 15% in 6 temperatures, in rev-vdW-DF2. The worst temperature, ZrBr4's, was off by -44%.", "A second DFT program, our DFT code, repeated 44 early crystals' static energies on the same structures. It differed by a mean 1.5% in r²SCAN+rVV10, but was always lower in rev-vdW-DF2: by 4 to 7% for compounds with carbon, and by up to 18% for halides.", "In small crystals, 680 eV (six tested) or finer grids (five) moved the static energies by 0.6% at most. Another 3 Å on the least vacuum and the mesh's least repeat (eleven) moved them by up to 0.3%, or 2% in SbI3. A larger cell for the vibrations moved six crystals' entropies by up to 1.6%, and their lowest optical modes by up to 7%, but in 39 whose first cell had forces of over 0.04 eV/Å it moved the entropy by up to 6%, and in 17 of those a low mode by 10 to 58%. ", "For a random 30 early molecules of over 35 atoms, a longer search of the gas's shapes, from another seed, gained at most 0.6 kJ/mol (0.3% of the static energy). "], "spin": {"net_unpaired_electrons": "0", "about": "No other spin of the crystal's own molecule was calculated."}, "sublimation": [{"change": "Hf(C5Me5)(CH6B)3, crystal → Hf(C5Me5)(CH6B)3, gas", "static_energy_kJ_per_mol": {"rev-vdW-DF2": 118.4, "r²SCAN-D4": 96.2, "r²SCAN+rVV10": 113.4, "PBE0-D4": 94.8, "range": "23.6 kJ/mol, 22% of their mean size"}, "enthalpy_at_298_K_kJ_per_mol_guessed_as_2RT_less": {"rev-vdW-DF2": 113.5, "r²SCAN-D4": 91.2, "r²SCAN+rVV10": 108.4, "PBE0-D4": 89.8, "range": "23.7 kJ/mol, 24% of their mean size"}}], "parts_of_the_first_static_energy_kJ_per_mol": {"parting_the_rigid_molecules_in_rev-vdW-DF2": 120.9, "their_relaxing_in_the_gas_in_rev-vdW-DF2": -2.5, "the_D4_term_of_r²SCAN-D4": 66.2, "the_D4_term_of_PBE0-D4": 106.2}, "in_rev-vdW-DF2": {"mean_bonds_Å": {"relaxed_crystal": {"Hf–C": 2.5, "Hf–B": 2.347}, "gas": {"Hf–C": 2.514, "Hf–B": 2.339}}, "crystal": {"density_g_per_cm3": 1.562, "short_contacts_between_molecules_Å": {"B···H": 2.8, "H···H": 2.12, "C···H": 2.89}, "space_group": "P4_3", "hall_symbol": "P 4cw", "cell_Å_and_degrees": [7.77, 7.77, 28.203, 90.0, 90.0, 90.0], "fractional_sites": "Hf 0.3175 0.9115 0.2215; C 0.9633 0.0553 0.1523; C 0.9535 0.1390 0.2637; C 0.3383 0.1499 0.1143; C 0.3215 0.2923 0.2920; C 0.5560 0.2937 0.2003; C 0.9097 0.6177 0.2353; C 0.5957 0.7138 0.1192; C 0.5943 0.8887 0.3383; C 0.1118 0.1136 0.1821; C 0.1073 0.1523 0.2319; C 0.2791 0.1561 0.1647; C 0.2717 0.2193 0.2449; C 0.3787 0.2193 0.2036; B 0.0906 0.7130 0.2313; B 0.4877 0.7869 0.1626; B 0.4824 0.8849 0.2910; H 0.9016 0.1676 0.1352; H 0.8647 0.9882 0.1733; H 0.0046 0.9669 0.1239; H 0.8851 0.2632 0.2652; H 0.9903 0.1055 0.3003; H 0.8615 0.0410 0.2514; H 0.3281 0.2784 0.0979; H 0.2607 0.0608 0.0927; H 0.4737 0.1091 0.1115; H 0.3152 0.4342 0.2907; H 0.4535 0.2568 0.3022; H 0.2344 0.2489 0.3204; H 0.5502 0.4275 0.1872; H 0.6385 0.2206 0.1758; H 0.6197 0.2969 0.2351; H 0.8902 0.5617 0.2709; H 0.9009 0.5111 0.2095; H 0.7996 0.7041 0.2286; H 0.7230 0.6669 0.1308; H 0.6178 0.8112 0.0914; H 0.5287 0.6046 0.1023; H 0.5354 0.8130 0.3672; H 0.6133 0.0203 0.3520; H 0.7232 0.8331 0.3320; H 0.1045 0.8371 0.2602; H 0.1097 0.7862 0.1917; H 0.2214 0.6252 0.2370; H 0.3374 0.8324 0.1513; H 0.5482 0.9215 0.1814; H 0.4671 0.6855 0.1962; H 0.5426 0.9796 0.2585; H 0.3313 0.9426 0.2957; H 0.4641 0.7408 0.2725"}, "gas": {"Hf(C5Me5)(CH6B)3": {"search": "The learned potential OrbMol-v2 relaxed 32 shaken starts, with any groups turned, and no other isomer tried. DFT relaxed the shape that it has in the crystal's start, and the potential's lowest. They ended within 0.3 kJ/mol. One ring was then turned halfway to its next atom and it was relaxed again, which gained under 0.3 kJ/mol, if anything.", "ligand_atoms_at_bonding_distance": "Hf has 3 B and 5 C and 9 H", "dipole_D": 4.08, "structure_Å": "Hf -0.488 -0.117 -0.102; C 0.978 1.575 2.684; C 1.803 -1.484 2.284; C 1.221 3.026 -0.142; C 2.534 -1.903 -0.793; C 2.124 0.871 -2.291; C -2.344 -1.200 3.177; C -2.419 2.950 -1.603; C -0.763 -3.084 -2.653; C 1.273 0.906 1.375; C 1.642 -0.468 1.194; C 1.380 1.559 0.111; C 1.970 -0.658 -0.181; C 1.790 0.590 -0.857; B -1.714 -0.782 1.778; B -1.719 1.652 -1.008; B -0.754 -1.873 -1.622; H 1.902 1.995 3.119; H 0.557 0.871 3.416; H 0.262 2.402 2.569; H 2.833 -1.460 2.683; H 1.613 -2.506 1.925; H 1.118 -1.295 3.123; H 2.198 3.533 -0.065; H 0.543 3.497 0.584; H 0.823 3.227 -1.148; H 3.637 -1.866 -0.782; H 2.217 -2.024 -1.839; H 2.227 -2.805 -0.246; H 3.176 1.195 -2.387; H 1.495 1.671 -2.708; H 1.995 -0.020 -2.922; H -2.728 -2.233 3.152; H -3.191 -0.549 3.446; H -1.616 -1.145 4.003; H -2.803 2.769 -2.620; H -1.735 3.812 -1.662; H -3.279 3.260 -0.986; H -1.303 -3.953 -2.246; H 0.251 -3.426 -2.917; H -1.266 -2.805 -3.593; H -0.719 -1.485 1.446; H -1.228 0.384 1.777; H -2.468 -0.815 0.797; H -1.236 1.820 0.148; H -0.714 1.264 -1.667; H -2.440 0.649 -0.906; H -0.128 -0.856 -2.032; H -0.160 -2.134 -0.537; H -1.866 -1.448 -1.277"}}}, "run_times": ["r²SCAN single point on a molecule, to choose its spin, in VASP (50 atoms): 58 s on 16 vCPUs (AMD EPYC).", "rev-vdW-DF2 relaxation of a crystal and its cell in VASP (200 atoms): 2,465 s on 16 vCPUs (AMD EPYC).", "single points on a crystal, up to r²SCAN+rVV10, in VASP (200 atoms): 574 s on 16 vCPUs (AMD EPYC).", "single points on a crystal, up to PBE0, in VASP (200 atoms): 2,757 s on 16 vCPUs (AMD EPYC).", "rev-vdW-DF2 single point on a molecule in its crystal's shape, in VASP (50 atoms): 121 s on 16 vCPUs (AMD EPYC).", "a search of a molecule's shapes, with the learned potential OrbMol-v2 (50 atoms): 161 s on 8 vCPUs (Intel Xeon).", "rev-vdW-DF2 relaxation of a molecule in VASP, 3 runs (50 atoms): 725 to 1,490 s each on 16 vCPUs (AMD EPYC).", "single points on a molecule, up to r²SCAN+rVV10, in VASP (50 atoms): 402 s on 16 vCPUs (AMD EPYC).", "single points on a molecule, up to PBE0, in VASP (50 atoms): 430 s on 16 vCPUs (AMD EPYC)."]}